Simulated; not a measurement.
{"formula": "LaNi2SnN", "space_group": "Cmcm", "property": "optical response and colour of a metal", "method": {"name": "r²SCAN", "program": "dft", "known_error": "In our tests on 21 metals, its reflectance near 633 nm missed the measured one by 4 percentage points in the median, but by 19 to 28 in copper, TiN and AuAl₂, and in an earlier test by 38 in VN."}, "notes": ["The spectrum is that of independent particles, without local fields or spin–orbit coupling. The free electrons' damping isn't calculated, but taken as 0.1 eV. The transitions between bands are smeared by 0.1 eV, and their lifetimes, which would smooth peaks and dips, are left out.", "A reflectance is a flat surface's at normal incidence, and the colour is that of its mirror reflection in daylight. They and ε are means over polarisations. The film is free-standing and has that mean ε, and the sunlight is AM1.5G. The sphere is far smaller than the wavelength, and a value for a range is a mean over photon energy.", "r²SCAN misplaces the f levels of La, so the transitions from or to them are unreliable.", "The lowest plasmon is taken as the first energy at which ε₁ rises through zero with an ε₂ under 2, or under 5 if that zero is sharp. The strongest peak of energy loss can lie far higher. Over 8 eV ε₁ often grazes zero, so the plasmon can be many eV wide, and another zero could have counted. Its energy hasn't been tested against measurement."], "structure": {"cell": {"a": 3.737, "b": 12.169, "c": 7.192}, "sites": [["La", "4c", 0, 0.4665, 0.25], ["Ni", "8f", 0, 0.1513, 0.0494], ["Sn", "4c", 0, 0.7346, 0.25], ["N", "4a", 0, 0, 0]], "relaxed_in": "r²SCAN", "starting_structure": "a calculated one from the Alexandria database"}, "values": {"unscreened_plasma_energy_of_free_electrons_eV": 2.57, "least_unscreened_plasma_energy_over_polarisations_eV": 1.85, "polarisation_of_plasmon_and_onset": "along a", "lowest_plasmon_eV": 14.07, "interband_onset_eV": null, "reflectance_percent": {"450 nm": 41, "550 nm": 46, "633 nm": 48, "650 nm": 50}, "permittivity_at_633_nm": {"ε1": -0.9, "ε2": 13}, "interband_ε2": {"0.5 eV": 44, "0.75 eV": 32, "1 eV": 28, "1.25 eV": 30, "1.5 eV": 22, "2 eV": 13, "3 eV": 9.2, "5 eV": 7.1}, "plasmonic_quality_−ε1/ε2_at_633_nm": 0.07, "colour_CIELAB": {"L*": 73, "a*": -1, "b*": 6, "C*": 6}, "sunlight_absorbed_by_an_opaque_piece_percent": 48, "daylight_through_a_10_nm_film_percent": 34, "width_of_hyperbolic_range_eV": 0.0, "absorption_of_a_small_sphere_in_water_um2_per_um3": {"400 to 700 nm": 21, "700 to 1350 nm": 6.1}, "mean_interband_ε2_from_800_to_2500_nm": 30}, "ground_state": {"method": "r²SCAN", "program": "dft", "energy_above_hull_meV_per_atom": 94, "magnetic_order": "none"}, "notes_on_the_results": {"notes": ["The free electrons' plasma energy is 2.57 eV (2.9 along a, 1.8 along b and 2.8 along c). The plasmon is given for light polarised along a, where the crystal conducts best. That polarisation's ε₁ first rises through zero at 0.99 eV, but with an ε₂ of 25 that is too damped to count as a plasmon. The lowest zero that is sharp, or has little loss, is the plasmon at 14.07 eV.", "For light polarised along a, the ε₂ of the transitions between bands is already over 1 at 0.3 eV, the lowest energy that is looked at, so no onset is given. A clear window, in which it stays under 1 just above the plasmon, is looked for only where the plasmon lies under 5 eV.", "At 633 nm, depending on the polarisation, it reflects 49% along a, 46% along b and 49% along c, a contrast of 3 points.", "The absorption of a small sphere of it in water has no strong, clear peak between 0.5 and 5 eV, but rises to 54 μm² per μm³ by 5 eV. The sphere's plasmon needs ε₁ near −3.5 and a small ε₂.", "From 1.99 eV to 3.45 eV, ε₁ is negative for one polarisation and positive for another, and that is the widest of several such stretches. But to count as hyperbolic it has to be larger in size than ε₂ in both, and no such range is 0.05 eV wide. Within that stretch it comes nearest at 2.38 eV, where ε is −1.4 + 11i along a, 1.6 + 11i along b and −1.8 + 13i along c."]}, "run_times": {"this_property": ["r²SCAN single point with independent-particle optics (10 atoms, 400 k-points, 161 bands, k·p interpolation between the k-points): 3.5 min on 4 vCPUs (Intel Xeon)."]}}